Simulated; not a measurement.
{"formula": "Ca4GeS5", "space_group": "I4", "property": "refractive index and optical absorption", "method": {"name": "r²SCAN by independent particles, moved to HSE06's gap, without excitons, local fields, phonons or spin–orbit coupling", "program": "dft", "known_error": "In our tests on 54 crystals with direct gaps over 1.2 eV, it missed the refractive index measured below the gap by 3% on average, while Abbe numbers were about a quarter too high, and absorption near the edge was often only half the measured."}, "notes": ["The onsets share the error of HSE06's gap. In our tests on 150 semiconductors to which it gave 1 to 4 eV, HSE06 missed the measured gap by 0.3 eV on average, and was up to about 1 eV too narrow in ionic ones.", "Coordinates of k are in the reciprocal axes of the conventional cell.", "The remaining notes are on the crystal's structure and ground state.", "The gap in r²SCAN is typically 20 to 30% too narrow, by our tests."], "structure": {"cell": {"a": 8.962, "c": 5.683}, "sites": [["Ca", "8c", 0.1016, 0.3004, 0], ["Ge", "2a", 0, 0, 0.4717], ["S", "2a", 0, 0, 0.0505], ["S", "8c", 0.0996, 0.2984, 0.4984]], "relaxed_in": "r²SCAN", "starting_structure": "a calculated one from the Alexandria database"}, "values": {"refractive_index_at_long_wavelengths": 2.39, "electronic_permittivity": 5.73, "refractive_index_at_589_nm": 2.55, "refractive_index_at_589_nm_by_polarisation": {"across c": 2.54, "along c": 2.57}, "birefringence_at_long_wavelengths": 0.004, "birefringence_at_589_nm": 0.025, "abbe_number": 11, "onset_of_direct_absorption_at_1_per_μm_eV": 3.36, "onset_above_band_gap_eV": 0.43, "onset_of_direct_absorption_at_10_per_μm_eV": 3.36, "direct_absorption_at_589_nm_per_μm": 0, "efficiency_of_an_ideal_solar_cell_0.5_μm_thick_by_direct_absorption_percent": 1.7}, "ground_state": {"method": "r²SCAN", "program": "dft", "energy_above_hull_meV_per_atom": 54, "magnetic_order": "none"}, "notes_on_the_results": {"notes": ["Every transition is moved up by 0.41 eV, which makes the least direct gap 3.36 eV, as in HSE06. The band gap in HSE06 is 2.93 eV, and without phonons nothing is absorbed between the two.", "The transition across r²SCAN's least direct gap, at the zone-boundary point k = (0.5, 0, 0.5), is allowed: its Kane energy 2|p|²/m is 3.55 eV, as a mean over polarisations (0.03 across c and 11 along c).", "Some polarisation reaches 1 per μm at 3.36 eV, and at 3.65 eV all of them do, a spread of 0.30 eV. By axis, it is first reached at 3.65 eV across c and 3.36 eV along c.", "Up to 10 eV, the mean ε₂, smoothed by 0.1 eV, has peaks of 3.1 at 3.5 eV and 14 at 5.3 eV.", "Sunlight (AM1.5G) offers 2.3 mA/cm² above the band gap of 2.93 eV, of which a film 500 nm thick on a mirror, with no reflection at its front, absorbs 0.7 by direct transitions. With only the radiative loss of a perfect absorber with that gap, a film's efficiency would be 1.7%. With so indirect a gap a real film also absorbs with a phonon's help, as silicon does, and could be far more efficient."]}, "run_times": {"this_property": ["HSE06 single point with band energies (10 atoms, 45 k-points, bands at 7 k-points): 32 s on 16 vCPUs (AMD EPYC).", "r²SCAN single point with independent-particle optics, 2 runs (10 atoms, 96 k-points): 16 s (1 k-point for the optics, 40 empty bands) and 4.5 min (63 empty bands, k·p interpolation between the k-points) on 4 vCPUs (AMD EPYC).", "Together these used 27 vCPU-minutes."]}}